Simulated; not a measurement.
{"formula": "SeCl4", "space_group": "C2/c", "property": "relaxed structure and ground state", "method": {"name": "vdW-DF3-opt2", "program": "VASP 6.6.1", "in_general": "The crystal is relaxed with density functional theory in VASP, a plane-wave PAW code, using vdW-DF3-opt2, a nonlocal van der Waals functional, with spin. DFT starts from a learned potential's guess (PET-MAD or PET-OMat) where that lies near the starting structure, and from the starting structure too where the guess goes far. A few collinear magnetic orders are tried wherever a moment survives, and the relaxation keeps the starting symmetry unless such an order lowers it. All this is at 0 K, for perfectly ordered crystals, without zero-point energy, spin–orbit coupling or a Hubbard U. VASP gives the energies, forces and stresses, and our own optimiser moves the atoms and the cell, with the stress corrected for the finite cutoff."}, "values": {"volume_Å3_per_atom": 25.95, "density_g_per_cm3": 2.83, "formation_energy_eV_per_atom": -0.541, "band_gap_eV": 2.71, "least_direct_gap_eV": 2.74, "magnetic_order": "none"}, "structure": {"cell": {"a": 16.154, "b": 9.931, "c": 14.491, "beta": 116.74}, "sites": [["Se", "8f", 0.0013, 0.2309, 0.3921], ["Se", "8f", 0.1417, 0.4773, 0.8196], ["Cl", "8f", 0.0006, 0.4932, 0.8755], ["Cl", "8f", 0.0003, 0.0072, 0.3755], ["Cl", "8f", 0.1123, 0.2452, 0.0621], ["Cl", "8f", 0.1178, 0.2437, 0.55], ["Cl", "8f", 0.1283, 0.2521, 0.8097], ["Cl", "8f", 0.1298, 0.2476, 0.3148], ["Cl", "8f", 0.2426, 0.4935, 0.7541], ["Cl", "8f", 0.2436, 0.4841, 0.9866]], "relaxed_in": "vdW-DF3-opt2", "starting_structure": "a measured one from the Crystallography Open Database", "before_relaxation": {"space_group": "C2/c", "cell": {"a": 16.548, "b": 9.81, "c": 15.029, "beta": 116.95}, "sites": [["Se", "8f", 0.0031, 0.2327, 0.3896], ["Se", "8f", 0.1404, 0.4714, 0.8175], ["Cl", "8f", 0.0012, 0.486, 0.8734], ["Cl", "8f", 0.0019, 0.0126, 0.3757], ["Cl", "8f", 0.1036, 0.2456, 0.0665], ["Cl", "8f", 0.114, 0.2448, 0.5376], ["Cl", "8f", 0.1299, 0.2492, 0.8092], ["Cl", "8f", 0.1309, 0.2475, 0.3143], ["Cl", "8f", 0.2363, 0.4841, 0.7573], ["Cl", "8f", 0.239, 0.4748, 0.9737]]}}, "measured": ["Measured at an unlisted temperature: a = 16.548 Å, b = 9.810 Å, c = 15.029 Å and β = 116.95° (Zeitschrift für Naturforschung B 36, 1516, 1981; COD 7221331). The relaxed volume is 4.5% smaller. In the measured cell, the relaxed fractional coordinates put every atom within 0.20 Å of its measured place. One Se atom's 3 nearest Cl in the measured crystal lie at a mean of 2.16 Å, and in the relaxed one the same atoms lie at a mean of 2.22 Å. Either the calculation or the measurement may be at fault, since published coordinates are often much less sure than the cell."], "notes_on_the_results": {"notes": ["Relaxed SeCl₄: space group C2/c, 40 atoms in the primitive cell, 25.95 Å³ per atom, 2.83 g/cm³", "Neighbours: Se1 and Se2 have 6 Cl (3 at 2.22 to 2.25 and 3 at 2.73 to 2.79 Å) [SeCl₃ trigonal pyramid]. Cl1 and Cl6 have 3 Se at 2.73 to 2.79 Å. Cl2, Cl3, Cl4, Cl5, Cl7 and Cl8 have 1 Se at 2.22 to 2.25 Å.", "The strongest bonds, judged by their lengths, form separate Se₄Cl₁₆ groups, and the shortest contact between those is Cl–Cl at 3.50 Å.", "Formation energy: −0.541 eV per atom, from trigonal Se (space group P3_121) and Cl₂ molecules.", "Magnetism: no moments survive from a start with parallel spins.", "Band gap (vdW-DF3-opt2): 2.71 eV, indirect, from a point near k = (0.78, 0.05, −0.67) to the zone-boundary point k = (0.5, 0.5, 0). The least direct gap is 2.74 eV, at a point near k = (0, 0.5, 0). Here k is in the reciprocal axes of the conventional cell."]}, "run_times": {"this_calculation": ["The learned potential PET-MAD, first guess at the structure, which DFT may not use (40 atoms): 12 s on 4 vCPUs (AMD EPYC).", "VASP, vdW-DF3-opt2 single point (40 atoms, 9 k-points, spin-polarised, light settings): 3.4 min on 32 vCPUs (Intel Xeon).", "The learned potential PET-OMat, finite-difference Hessian to precondition DFT's relaxation, 2 runs (40 atoms): 12 to 13 s each on 4 vCPUs (AMD EPYC).", "VASP, vdW-DF3-opt2 relaxation, 2 runs (40 atoms): 10 min (24 k-points, 3 steps) and 12 min (9 k-points, 7 steps) on 32 vCPUs.", "VASP, vdW-DF3-opt2 single point with band energies (40 atoms, 15 k-points, bands at 113 k-points): 15 min on 32 vCPUs (Intel Xeon).", "Together these used 22 vCPU-hours."]}}